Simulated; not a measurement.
{"formula": "C22H28MnN4O6", "space_group": "P-1", "property": "band gap and magnetic moments under pressure", "method": {"name": "r²SCAN+rVV10, from cells of slightly less and more volume with the shape and atoms relaxed, at 0 K", "program": "dft", "known_error": "In our tests of r²SCAN on nine mostly stiff crystals without moments, the gap's dE/d ln V was on average 1.0 eV from the measured one and its dE/dP 7 meV per GPa, though a soft crystal's error per GPa can be many times that, and those tests say nothing of a magnet's slopes."}, "notes": ["Its molecules, chains or layers are only weakly bound to one another, so the modulus, and any slope per GPa, is rough.", "The remaining notes are on the crystal's structure and ground state.", "Without a U, the gap in r²SCAN+rVV10 of a compound with moments on an open d shell can be several times too narrow.", "r²SCAN+rVV10 can choose the wrong magnetic order, or give one to a crystal that really has none."], "caution": "The crystal's structure or ground state is in some doubt; see the notes after the results.", "values": {"gap_slope_with_pressure_meV_per_GPa": -115, "gap_slope_with_log_volume_eV": 1.84, "least_direct_gap_slope_with_log_volume_eV": 1.76, "log_moment_slope_with_log_volume": 0.0, "hydrostatic_bulk_modulus_GPa": 16.1}, "structure": {"cell": {"a": 5.539, "b": 9.225, "c": 10.6, "alpha": 92.86, "beta": 93.92, "gamma": 101.02}, "sites": [["N", "2i", -0.0107, 0.2242, 0.0869], ["N", "2i", 0.1281, 0.4435, 0.1852], ["H", "2i", 0.0698, 0.387, 0.4257], ["H", "2i", 0.1386, 0.9358, 0.5234], ["H", "2i", 0.1854, 0.4579, 0.8562], ["H", "2i", 0.2009, 0.7613, 0.4799], ["H", "2i", 0.1832, 0.6522, 0.2707], ["H", "2i", 0.2393, 0.3341, 0.6347], ["H", "2i", 0.2323, 0.123, 0.8278], ["H", "2i", 0.3662, 0.7364, 0.9784], ["H", "2i", 0.3498, 0.277, 0.1837], ["H", "2i", 0.3762, 0.1677, 0.4174], ["H", "2i", 0.4075, 0.8609, 0.6914], ["H", "2i", 0.4651, 0.0607, 0.8823], ["H", "2i", 0.4397, 0.6147, 0.1958], ["H", "2i", 0.4788, 0.1244, 0.6564], ["Mn", "1a", 0, 0, 0], ["C", "2i", 0.1068, 0.5558, 0.8654], ["C", "2i", 0.191, 0.6924, 0.9261], ["C", "2i", 0.1819, 0.9216, 0.2664], ["C", "2i", 0.1784, 0.3091, 0.1543], ["C", "2i", 0.2587, 0.4371, 0.4582], ["C", "2i", 0.2849, 0.8785, 0.4962], ["C", "2i", 0.2942, 0.5678, 0.2551], ["C", "2i", 0.354, 0.4087, 0.5771], ["C", "2i", 0.3829, 0.9382, 0.3741], ["C", "2i", 0.403, 0.5286, 0.3801], ["C", "2i", 0.4866, 0.8992, 0.6043], ["O", "2i", 0.0345, 0.1378, 0.7144], ["O", "2i", 0.2461, 0.9699, 0.1604], ["O", "2i", 0.3276, 0.1062, 0.9077]], "relaxed_in": "r²SCAN+rVV10", "starting_structure": "a measured one from the Crystallography Open Database"}, "ground_state": {"method": "r²SCAN+rVV10", "program": "dft", "energy_above_hull_meV_per_atom": 139, "band_gap_eV": 2.12, "magnetic_order": "ferromagnetic", "kind_of_order_is_decided_in_this_method": false}, "notes_on_the_results": {"notes": ["With 2% less and more volume (steps of 0.02 in ln V), and the shape and atoms relaxed, in the same magnetic order, the pressure changes by +0.33 and −0.31 GPa, which is a bulk modulus of 16.1 GPa. Each 1% of volume changes a by 0.22%, b by 0.57% and c by 0.36%, and the angles too.", "The r²SCAN+rVV10 gap changes by −34 meV when squeezed and by +40 meV when stretched, so dE/d ln V is 1.84 eV and dE/dP is −114.7 meV per GPa.", "The least direct gap changes by −32 meV when squeezed and by +38 meV when stretched, so its dE/d ln V is 1.76 eV and its dE/dP is −109.7 meV per GPa.", "The integral of the spin density's size, which is 0.08 μB per atom, changes by +0.01% when squeezed and by 0.00% when stretched, so d ln m/d ln V is 0.00. The net moment doesn't change.", "The remaining notes are on the crystal's structure and ground state.", "The magnetic order is undecided, since the lowest states are too close to rank with confidence."]}, "run_times": {"this_property": ["r²SCAN+rVV10 relaxation in a fixed cell, 11 runs (61 atoms, 84 k-points, spin-polarised): from 41 s (1 step) to 3.2 min (10 steps) on 16 vCPUs (AMD EPYC), summing to 24 min.", "r²SCAN+rVV10 single point with band energies, 3 runs (61 atoms, 84 k-points, bands at 43 k-points, spin-polarised): 45 to 47 s each on 16 vCPUs (AMD EPYC), summing to 2.3 min.", "Together these used 6.9 vCPU-hours."]}}